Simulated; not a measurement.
{"formula": "LaAl2", "space_group": "Fd-3m", "property": "dilute substitutional solute", "of": {"solute": "Sn"}, "method": {"name": "r²SCAN supercell, relaxed in a fixed cell and corrected for its strain", "program": "our DFT code", "known_error": "In pure non-magnetic metals, plain r²SCAN missed 22 measured heats of solution by 0.13 eV on average and up to 0.5, 32 changes of volume by 0.6 Å³ and up to 3.8, with transition metals' the worst, and 18 bindings with a vacancy by 0.07 eV and up to 0.2, and all three heats at saturation were 0.3 to 0.7 eV too high; no compound was checked."}, "notes": ["One atom of Sn took the place of one of Al or La in a supercell of 48 atoms that repeats every 11.5 Å, and the atoms were relaxed in the fixed cell. Each of two unlike sites was calculated."], "caution": "The crystal's structure or ground state is in some doubt; see the notes after the results.", "values": {"replaces": "Al", "heat_of_solution_from_its_element_eV": -0.83, "chemical_potential_of_the_replaced_atom_for_that_heat_from_its_element_eV": -0.69, "heat_of_solution_at_saturation_eV": 0.39, "change_of_volume_Å3_per_solute_atom": 8.4, "strongest_binding_with_a_neighbouring_vacancy_that_is_not_rare_at_that_chemical_potential_eV": 0.2, "that_vacancy_is_of": "Al"}, "structure": {"origin_choice": 2, "cell": {"a": 8.134}, "sites": [["La", "8a", 0.125, 0.125, 0.125], ["Al", "16d", 0.5, 0.5, 0.5]], "relaxed_in": "r²SCAN", "starting_structure": "a calculated one from the Materials Project"}, "ground_state": {"method": "r²SCAN", "program": "our DFT code", "energy_above_hull_meV_per_atom": 0, "magnetic_order": "none"}, "notes_on_the_results": {"notes": ["Its heat of solution on Al is −0.83 eV, counted from grey Sn (space group Fd-3m), so dissolving it gives off heat. That is for the growth of the host that favours the solute most, with a chemical potential, counted from the element at 0 K, of −0.69 eV for Al, in equilibrium with solid LaAl from the Materials Project. The heat would be 0.83 eV on La, in the growth that favours each. So those differences needn't be site preferences. The Sn prefers the site of Al to that of La by 2.45 eV where the host is grown poorest in Al, and the site of Al to that of La by 1.27 eV where it is poorest in La. At saturation the heat on Al is 0.39 eV, with chemical potentials, counted from the elements at 0 K, of −0.83 eV for Sn and −0.30 eV for Al, in equilibrium with solid LaAl₃ from the Materials Project and solid La₃Al₂Sn₂ from Alexandria. That heat depends on how stable solid La₃Al₂Sn₂ really is, for which only a predicted structure was used. The higher the heat at saturation, the less dissolves. r²SCAN puts grey tin about 0.1 eV too low beside the metal, which raises a heat that is counted from it.", "With the Sn on Al, relaxing moves the nearest atoms: 6 Al by 0.08 Å outwards; 6 La by 0.01 Å outwards. The Sn stays on the site, and as nearest neighbours has 6 Al at 2.96 Å and 6 La at 3.38 Å. By the cell's stress and the host's bulk modulus, each atom of Sn would swell the crystal by 8.4 Å³, or 37% of a mean atom's volume. This state has no moments, and no run started with one on the solute.", "On La the Sn would change the volume by −5.4 Å³, and has 12 Al at 3.38 Å and 4 La at 3.43 Å.", "Its binding energy with a vacancy of Al at 2.88 Å is 0.20 eV, so they attract. There the Sn, which is on Al, moves 0.10 Å towards the empty site. With other neighbours it is 0.09 eV for La at 3.37 Å. Each is counted from the solute and the vacancy in cells of their own, with every cell corrected for its strain. A lone vacancy takes 1.15 eV on Al and 1.97 eV on La, in the growth for which the heat of solution is given. A kind that takes over 0.3 eV more than the cheapest is rare, and its binding doesn't count.", "No site between the atoms was calculated. Each cell was relaxed again after the Sn, or a lone vacancy's neighbour, had been pushed 0.3 Å off its place, so that no symmetry could hold it. That gained no more than 0.02 eV. A lower form may still have been missed. Zero-point motion and the entropy of vibrations are left out.", "The remaining notes are on the crystal's structure and ground state.", "Only estimates put some other structures of this formula higher, so one may still be lower. They rest partly on a stored DFT result in VASP's r²SCAN, shifted by a fit to the scale of our DFT code's r²SCAN, and partly on a structure that a learned potential relaxed, and DFT didn't."]}, "run_times": {"this_property": ["Choice of a supercell: 3 s on 16 vCPUs (AMD EPYC).", "Our DFT code, r²SCAN single point, 3 runs (6 atoms, 10×10×10 k-mesh): 8 to 9 s each on 4 vCPUs (AMD EPYC), summing to 25 s.", "Our DFT code, r²SCAN single point, 6 runs (5×5×5 k-mesh): from 19 s (48 atoms) to 82 s (47 atoms) on 16 vCPUs (AMD EPYC), summing to 4.3 min.", "Our DFT code, r²SCAN relaxation in a fixed cell, 18 runs (16 k-points): from 11 s (48 atoms, 3 steps) to 48 s (48 atoms, 5 steps) on 16 vCPUs (AMD EPYC), summing to 7.2 min.", "Together these used 3.1 vCPU-hours.", "Its runs, timed or not, include those on the perfect crystal, but not any shared ones behind its elements' energies and its competing phases."]}}